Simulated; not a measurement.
{"formula": "TaCl4", "space_group": "C2/m", "property": "Bader charges", "method": {"name": "r²SCAN+rVV10, with Bader's analysis of the density", "program": "our DFT code", "known_error": "In our tests on over 100 crystals, our DFT code's and VASP's mean charges of an element differed by 0.01 e in the median, and by about 0.3 e at most, in perchlorates, where our DFT code's match a calculation with all the electrons."}, "notes": ["Sites are numbered by element in the order of the structure's list, and are given only where an element's atoms differ by 0.05 e or more.", "A Bader charge is not an oxidation state: in a salt it's usually smaller, and in an alloy it also counts how the atoms share the space.", "Our own script averages the atoms' charges, and gives any maximum of the density on a bond between two like atoms of a non-metal or metalloid to those atoms.", "The values leave out spin–orbit coupling.", "The remaining notes are on the crystal's structure and ground state.", "The gap of a halide in r²SCAN+rVV10 is typically 25 to 35% too narrow, by our tests."], "caution": "The crystal's structure or ground state is in some doubt; see the notes after the results.", "values": {"mean_charges_e": {"Ta": 2.21, "Cl": -0.55}, "charges_of_unlike_sites_e": {"Cl1": -0.55, "Cl2": -0.6, "Cl3": -0.53}, "mean_basin_volumes_Å3": {"Ta": 11.9, "Cl": 27.3}}, "structure": {"cell": {"a": 11.755, "b": 6.752, "c": 8.177, "beta": 131.78}, "sites": [["Ta", "4g", 0, 0.2185, 0], ["Cl", "4i", 0.2172, 0, 0.1814], ["Cl", "4i", 0.3116, 0, 0.8423], ["Cl", "8j", 0.0299, 0.2446, 0.3078]], "relaxed_in": "r²SCAN+rVV10", "starting_structure": "a measured one from the Crystallography Open Database"}, "ground_state": {"method": "r²SCAN+rVV10", "program": "our DFT code", "energy_above_hull_meV_per_atom": 8, "magnetic_order": "none"}, "notes_on_the_results": {"notes": ["The remaining notes are on the crystal's structure and ground state.", "Learned potentials relaxed some other structures of this formula and put them higher, and DFT didn't calculate them, so one may still be lower."]}, "run_times": {"this_property": ["Our DFT code, r²SCAN+rVV10 single point with Bader charges (10 atoms, 180 k-points): 11 s on 16 vCPUs (AMD EPYC)."]}}